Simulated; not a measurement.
{"title": "Dissociative adsorption, on bare α-Al₂O₃(0001): ZrCp(NMe₂)₃ dissociates at its bond to NMe₂", "sort": "dissociative adsorption", "process": "Steps of this sort occur in chemical vapour and atomic layer deposition. These molecules and this surface are one of many combinations that were calculated for comparison, and need not be a working process.", "equation": "ZrCp(NMe₂)₃ → Zr(C₅H₅)(NMe₂)₂* + NMe₂*", "notation": "A star marks what is bound to the surface. Cp is cyclopentadienyl and NMe₂ is dimethylamido.", "surface": "bare α-Al₂O₃(0001)", "molecules": ["ZrCp(NMe₂)₃, (cyclopentadienyl)tris(dimethylamido)zirconium"], "series": [{"series": "on several surfaces: ZrCp(NMe₂)₃ dissociates at its bond to NMe₂", "what_changes": "the surface", "here": "bare α-Al₂O₃(0001)"}, {"series": "on bare α-Al₂O₃(0001): M(C₅H₅)(NMe₂)₃ dissociates at its bond to NMe₂", "what_changes": "the central atom M", "here": "Zr"}, {"series": "on bare α-Al₂O₃(0001): a precursor of Zr dissociates at its bond to NMe₂", "what_changes": "the rest of the precursor", "here": "ZrCp(NMe₂)₃"}], "method": {"slab": "The slab was cut from the bulk crystal, with 4 Al–O₃–Al layers, of which the lowest is held. Its back is bare and relaxed. The cell has r²SCAN+rVV10's own lattice constants. For this record DFT relaxed all but the 35 held atoms of the slab's 140 (Al₅₆O₈₄), in a periodic cell of 12.58 by 12.58 Å at 120° (1.37 nm²) that is 27.5 Å high. Any DFT that went into making the slab beforehand, as for its lattice constants, was done in our DFT code, another plane-wave PAW code.", "dft": "Plane-wave PAW DFT in VASP 6.6.1, with a cutoff of 500 eV, the Γ point alone, Gaussian smearing of 0.01 eV and a dipole correction. Each gas is one molecule in a box, at the same cutoff. The PAW datasets are VASP's Al, C_GW_new, H_GW, N_GW_new, O_GW_new and Zr_sv_GW, whose projectors are applied in real space on slabs. Structures were converged on r²SCAN+rVV10's own forces, to 0.03 eV/Å unless a doubt says otherwise, by our optimiser, in which a learned potential only chooses the next point. Each energy is then a single point from a fresh start, with its total moment held at a whole number. Where a closed shell on a slab had orbitals that polarise easily, or a narrow gap, a start with opposed moments was tried too, and a triplet if that won, if the gap was narrow or, in r²SCAN+rVV10, if one atom had filled and empty levels close together. A molecule with a small gap was tried at other total moments. Other methods began from r²SCAN+rVV10's moments, and on a slab kept an open shell's total. The lowest state is given, and that search can miss a lower one. The values in HSE06-D3(BJ), rev-vdW-DF2 and RPBE are such single points on r²SCAN+rVV10's structures, and not those methods' own minima or saddles. RPBE has no dispersion term, so can put a state that dispersion binds, as it does a large adsorbed molecule, far too high. Short launches in RPBE start each run, seed its spins, and print the charges of r²SCAN+rVV10's orbitals, which they then hold still. Their energies and forces, of which VASP can warn, aren't used.", "search": "Paths were searched with the potential PET-MAD (PET-MAD-S 1.6, learned from r²SCAN without spin), with D3(BJ) added. From 6 choices of reacting atoms it relaxed 224 poses with the bonds half made, tried to climb from 36 of them to saddles, and drove the bonds from 20 other starts, and found 8 paths, repeats included. The choices were of these sorts: with the molecule's Zr brought to an O atom bonded to three Al, and its N to an Al atom bonded to three O, across the bond between those; with the molecule's Zr brought to an O atom bonded to three Al, and its N to an Al atom bonded to three O. A second learned potential made 184 further searches for saddles and relaxed 200 poses of the adsorbed gas. The path that is given began as the second potential's proposal. 4 of the lowest paths were then tried in DFT. Each saddle has a negative curvature in DFT, and was followed down on both sides. A lower path, or another reaction altogether, may exist. Any barrier between the gas and the path's start wasn't searched for in DFT.", "zero_point_terms": "They are harmonic, from the vibrations of 18 atoms at and around the reacting bonds, with all the others held. Each is for r²SCAN+rVV10's own states, and needn't suit a method whose value is between others. None is given for a value whose free molecule isn't wholly among those atoms. DFT's are from central differences of 0.03 Å, which soften the turning of an X–H, so that a free H₂'s or HF's reads up to about 200i cm⁻¹. "}, "known_errors": ["This sort of step missed our check against measurements. Against 2 measured activation energies of water's and methanol's sticking on Si(001), with zero-point terms added, r²SCAN+rVV10 was off by 0.45 eV on average (123% of their mean size), and too low in each. On the same structures the error was 0.27 eV (74%) in HSE06-D3(BJ), 0.33 eV (92%) in rev-vdW-DF2, 0.15 eV (40%) in RPBE. An apparent activation energy of sticking is only a rough measure of the saddle's energy from the gas. No precursor was checked. These checks, and any counts of repeated searches, are from calculations in our DFT code, another code. On our DFT code's structures for 81 cases, VASP's barriers and energies differed from that code's by a mean 0.016 eV in r²SCAN+rVV10 (1.4% of their mean size), by 0.009 eV or less in HSE06-D3(BJ) and RPBE (under 1%), and by 0.031 eV in rev-vdW-DF2 (3%). In the 38 quickest of 64 cases that were repeated whole, r²SCAN+rVV10's values differed by a median 0.013 eV (1%). But three of those searches ended with another path or site, and had values up to fourfold, or 1.5 eV, apart.", "In 97 random steps of this kind, searched with one potential, a second search with twice the tries found a path more than 0.1 eV lower, or one with no barrier, in 16, where barriers averaged 0.9 eV. Three slower ones hadn't ended, and neither search can find a mechanism that wasn't among its routes.", "In our DFT code, a finer k-mesh moved barriers and reaction energies by under 0.01 eV on average (under 1%), and by 0.17 eV at most.", "Energies are electronic ones, extrapolated to no smearing, with no zero-point, thermal or entropy terms and no spin–orbit coupling. They hold for this slab and coverage, and the slab's size wasn't varied for this case."], "doubts": ["Some of these results are doubtful; see the notes after them."], "reacting_bonds": {"site_and_mechanism": "with the molecule's Zr brought to an O atom bonded to three Al, and its N to an Al atom bonded to three O", "bonds_to_form": ["Zr141–O125", "N162–Al134"], "bonds_to_break": ["Zr141–N162"]}, "outcome": "Two saddles were found on the path.", "values": [{"quantity": "barrier", "definition": "The energy of saddle 2 less that of intermediate 1. It's the path's largest rise from a minimum to a later saddle.", "eV": {"r²SCAN+rVV10": 0.7, "HSE06-D3(BJ)": 0.73, "rev-vdW-DF2": 0.61, "RPBE": 0.58}}, {"quantity": "saddle's energy from the gas", "definition": "The energy of saddle 1 less that of the reactants apart. It's negative where the saddle lies below the gas's level.", "eV": {"r²SCAN+rVV10": -4.4, "HSE06-D3(BJ)": -4.59, "rev-vdW-DF2": -3.91, "RPBE": -0.96}, "agreement": "The slab's 3 methods with dispersion agree on the sign, and span 0.68 eV, or 15% of r²SCAN+rVV10's value. RPBE, without dispersion, has the same sign as r²SCAN+rVV10."}, {"quantity": "reverse barrier, out of an earlier well", "definition": "The energy of saddle 1 less that of intermediate 1. It's the largest such rise on the way back from the path's end. Intermediate 1 comes before the step's own change is complete, and from the path's end back to it the largest rise is only 0.30 eV in r²SCAN+rVV10.", "eV": {"r²SCAN+rVV10": 0.75, "HSE06-D3(BJ)": 0.83, "rev-vdW-DF2": 0.75, "RPBE": 0.94}, "agreement": "The slab's 3 methods with dispersion span 0.08 eV, or 11% of r²SCAN+rVV10's value.", "zero_point_term_to_add_eV": {"r²SCAN+rVV10": 0.0}}, {"quantity": "adsorption energy", "definition": "The energy of intermediate 1 less that of the reactants apart. It's negative where the gas binds, before it reacts. In that state a ligand has slipped on its centre (Zr141–C142, Zr141–C143, Zr141–C144 and Zr141–C146 parted). Only places near the reacting sites were searched.", "eV": {"r²SCAN+rVV10": -5.15, "HSE06-D3(BJ)": -5.42, "rev-vdW-DF2": -4.66, "RPBE": -1.89}, "agreement": "The slab's 3 methods with dispersion agree on the sign, and span 0.76 eV, or 15% of r²SCAN+rVV10's value. RPBE, without dispersion, has the same sign as r²SCAN+rVV10."}, {"quantity": "reaction energy", "definition": "The energy of the path's end less that of the reactants apart. It's negative where the step releases energy. The product is the minimum in which this path ends, and may not be the lowest.", "eV": {"r²SCAN+rVV10": -4.76, "HSE06-D3(BJ)": -4.99, "rev-vdW-DF2": -4.34, "RPBE": -1.33}, "agreement": "The slab's 3 methods with dispersion agree on the sign, and span 0.65 eV, or 14% of r²SCAN+rVV10's value. RPBE, without dispersion, has the same sign as r²SCAN+rVV10."}, {"quantity": "reaction energy to the lowest product found", "definition": "The same equation's energy, to the lowest product of a separate search over sites and conformers, which a learned potential proposed and DFT relaxed. No path to that product was calculated. This case's series take this value. Its route or site, before it relaxed: with the molecule's Zr brought to an O atom bonded to three Al, and its N to an Al atom bonded to three O. The surface has also rebuilt (O83–Al139, O90–Al139 and O98–Al139 formed), which the value includes.", "eV": {"r²SCAN+rVV10": -6.04, "HSE06-D3(BJ)": -6.44, "rev-vdW-DF2": -5.6, "RPBE": -2.89}, "agreement": "The slab's 3 methods with dispersion agree on the sign, and span 0.84 eV, or 14% of r²SCAN+rVV10's value. RPBE, without dispersion, has the same sign as r²SCAN+rVV10."}], "notes": ["No rate is given, since the barrier or the vibrations that were calculated don't support one.", "HSE06-D3(BJ)'s exact exchange is on VASP's coarser grid (PRECFOCK = Fast). "], "states": {"about": "All of these are r²SCAN+rVV10's, unless a key names another method. An atom's number is its place in the cell, and a bonded neighbour is any atom within about 1.3 times the sum of the covalent radii, which at a saddle can be a mere contact. Energies count from the surface before the step, with any arriving gas far away. An imaginary wavenumber is from DFT's curvature along a direction that the optimiser's model gave, so its size is roughly a lower limit. A slab's gap and edges are those of the whole thin slab at its k-points, surface states and underside included, so they aren't the material's own. Where a molecule has no bound empty level, its LUMO is a state of its box. The dipole is the whole cell's, and is positive where its positive end is on top. Bader's charges are from VASP's smooth valence density, in basins that critic2 found, and in tests lay up to 0.23 e from those of our DFT code (about 6% of Si's, and 10% of H's). Bader's charges are left out where their basins were doubtful, and on a slab with covalent bonds between like atoms, where their signs can mislead. Hirshfeld's are on another scale, and are usually several times smaller. ", "in_order": [{"state": "the surface before the step", "is": "a minimum", "bonded_neighbours_Å": {"Al134": "O113 1.69, O121 1.69, O132 1.69, Al71 3.17"}, "bader_charges_e": {"O125": -1.64, "Al134": 2.45}, "hirshfeld_charges_e": {"O125": -0.35, "Al134": 0.66}, "gap_eV": {"r²SCAN+rVV10": 5.36, "HSE06-D3(BJ)": 6.16}, "band_edges_from_the_vacuum_eV": {"r²SCAN+rVV10": {"highest_filled": -6.7, "lowest_empty": -1.34}, "HSE06-D3(BJ)": {"highest_filled": -7.43, "lowest_empty": -1.27}}, "dipole_e_Å": -0.02}, {"state": "the arriving gas", "is": "a molecule of ZrC₁₁H₂₃N₃", "lengths_Å": {"Zr141–N162": 2.07}, "bonded_neighbours_Å": {"Zr141": "N153 2.06, N171 2.06, N162 2.07, C145 2.54, C146 2.56, C144 2.57, C143 2.59, C142 2.59", "N162": "C161 1.44, C163 1.45, Zr141 2.07"}, "hirshfeld_charges_e": {"N162": -0.27}, "homo_lumo_gap_eV": {"r²SCAN+rVV10": 3.53, "HSE06-D3(BJ)": 4.4}}, {"state": "the path's start", "is": "a minimum", "energy_eV": -4.43, "lengths_Å": {"Zr141–O125": 2.75, "N162–Al134": 1.92, "Zr141–N162": 2.37}, "bonded_neighbours_Å": {"Al134": "O121 1.71, O113 1.72, O132 1.76, N162 1.92", "Zr141": "N171 2.35, N153 2.36, N162 2.37, C145 2.62, C146 2.64, C144 2.66, C143 2.68, C142 2.73, O132 2.71, O125 2.75", "N162": "C163 1.48, C161 1.48, Al134 1.92, Zr141 2.37"}, "bader_charges_e": {"O125": -1.63, "Al134": 2.46, "Zr141": 2.35, "N162": -1.39, "sum over the atoms from the gas": -0.03}, "hirshfeld_charges_e": {"O125": -0.34, "Al134": 0.48, "N162": -0.2}, "gap_eV": {"r²SCAN+rVV10": 3.53, "HSE06-D3(BJ)": 4.57}, "dipole_e_Å": 0.78, "other_bonds_since_the_reactants": "O132–Zr141, Al138–N153 and Al139–N171 formed"}, {"state": "saddle 1", "is": "a saddle", "energy_eV": -4.4, "lengths_Å": {"Zr141–O125": 2.68, "N162–Al134": 1.91, "Zr141–N162": 2.37}, "angles_deg": {"N162–Zr141–O125": 121, "Zr141–N162–Al134": 99}, "bonded_neighbours_Å": {"Al134": "O121 1.71, O113 1.72, O132 1.77, N162 1.91", "Zr141": "N171 2.32, N153 2.33, N162 2.37, C145 2.57, C146 2.62, C144 2.82, O132 2.60, O125 2.68, O118 2.68", "N162": "C163 1.48, C161 1.48, Al134 1.91, Zr141 2.37"}, "bader_charges_e": {"O125": -1.63, "Al134": 2.46, "Zr141": 2.38, "N162": -1.4, "sum over the atoms from the gas": -0.05}, "hirshfeld_charges_e": {"O125": -0.34, "Al134": 0.48, "N162": -0.2}, "gap_eV": {"r²SCAN+rVV10": 3.6, "HSE06-D3(BJ)": 4.41}, "dipole_e_Å": 0.57, "other_bonds_since_the_reactants": "O118–Zr141, O132–Zr141, Al138–N153 and Al139–N171 formed"}, {"state": "intermediate 1", "is": "a minimum", "energy_eV": -5.15, "lengths_Å": {"Zr141–O125": 2.33, "N162–Al134": 1.89, "Zr141–N162": 2.33}, "bonded_neighbours_Å": {"Al134": "O113 1.71, O121 1.71, O132 1.79, N162 1.89", "Zr141": "N153 2.26, N171 2.30, N162 2.33, O125 2.33, O132 2.34, O118 2.36, C145 2.54, C152 2.88", "N162": "C161 1.47, C163 1.48, Al134 1.89, Zr141 2.33"}, "hirshfeld_charges_e": {"O125": -0.33, "Al134": 0.49, "N162": -0.21}, "gap_eV": {"r²SCAN+rVV10": 2.25, "HSE06-D3(BJ)": 3.09}, "dipole_e_Å": -0.1, "other_bonds_since_the_reactants": "O118–Zr141, O132–Zr141, Al138–N153 and Al139–N171 formed, and Zr141–C142, Zr141–C143, Zr141–C144 and Zr141–C146 parted"}, {"state": "saddle 2", "is": "a saddle", "energy_eV": -4.45, "lengths_Å": {"Zr141–O125": 2.26, "N162–Al134": 1.81, "Zr141–N162": 3.85}, "angles_deg": {"N162–Zr141–O125": 132, "Zr141–N162–Al134": 59}, "bonded_neighbours_Å": {"Al134": "O113 1.71, O121 1.73, O132 1.88, N162 1.81", "Zr141": "O132 2.07, O125 2.26, O118 2.38, N153 2.25, N171 2.38, C145 2.38, C146 2.71", "N162": "C161 1.44, C163 1.44, Al134 1.81"}, "hirshfeld_charges_e": {"O125": -0.33, "Al134": 0.48, "N162": -0.21}, "gap_eV": {"r²SCAN+rVV10": 1.63, "HSE06-D3(BJ)": 2.62}, "dipole_e_Å": 0.05}, {"state": "the path's end", "is": "a minimum", "energy_eV": -4.76, "lengths_Å": {"Zr141–O125": 2.27, "N162–Al134": 1.83, "Zr141–N162": 4.17}, "bonded_neighbours_Å": {"Al134": "O113 1.72, O121 1.73, O132 1.89, N162 1.83", "Zr141": "O132 2.12, O125 2.27, O118 2.58, N153 2.30, N171 2.43, C145 2.52, C146 2.56, C144 2.60, C142 2.61, C143 2.64", "N162": "C161 1.43, C163 1.44, Al134 1.83"}, "bader_charges_e": {"O125": -1.61, "Al134": 2.46, "Zr141": 2.39, "N162": -1.47, "sum over the atoms from the gas": -0.17}, "hirshfeld_charges_e": {"O125": -0.33, "Al134": 0.49, "N162": -0.21}, "gap_eV": {"r²SCAN+rVV10": 1.56, "HSE06-D3(BJ)": 2.6}, "dipole_e_Å": 0.38}]}, "structures": {"about": "Positions in Å of the reacting groups and the atoms that hold them, with the vacuum along +z. The slab is periodic in its plane, so two bonded atoms may be printed a cell apart. The minima and saddles are r²SCAN+rVV10's."}, "notes_on_the_results": {"doubts": ["At saddle 1 none of the step's own bonds is clearly forming or breaking: each is either well beyond a bond's length or little changed by the unstable mode, in which H148 moves most. So it's either a very loose saddle or that of another motion on the way, such as a group's turning. Values that rest on it are this path's, and a better path may lie lower.", "At saddle 2 none of the step's own bonds is clearly forming or breaking: each is either well beyond a bond's length or little changed by the unstable mode, in which H148 moves most. So it's either a very loose saddle or that of another motion on the way, such as a group's turning. Values that rest on it are this path's, and a better path may lie lower."]}, "run_times": ["search for the step's paths with the learned potential PET-MAD and D3(BJ) (178 atoms): 15,908 s on 16 vCPUs (AMD EPYC).", "first guesses at the step's saddles with the learned potential PET-MAD and D3(BJ) (178 atoms): 1,054 s on 16 vCPUs (AMD EPYC).", "searches for saddles and their ends with a learned potential, and not DFT, 3 runs (178 atoms): 64 to 701 s each on one shared H100.", "turning groups about their bonds, with no energies: 4 s on 4 vCPUs (AMD EPYC).", "relaxations with a learned potential, and not DFT, 2 runs (178 atoms): 43 to 95 s each on one shared H100.", "checks of the proposed structures with the learned potential PET-MAD and D3(BJ), 2 runs (178 atoms): 32 to 448 s each on 8 vCPUs (AMD EPYC, Intel Xeon).", "r²SCAN+rVV10 relaxation in VASP, with the learned potential PET-MAD choosing the steps, 7 runs (140 to 178 atoms): 383 to 2,096 s each on 32 vCPUs (AMD EPYC).", "r²SCAN+rVV10 single point in VASP, after a rough start in RPBE, 12 runs (140 to 178 atoms): 332 to 1,168 s each on 32 vCPUs (AMD EPYC, Intel Xeon).", "r²SCAN+rVV10 relaxation of a molecule in VASP, with the learned potential PET-MAD choosing the steps (38 atoms): 7,371 s on 8 vCPUs (AMD EPYC).", "r²SCAN+rVV10 single point of a molecule in VASP, after a rough start in RPBE (38 atoms): 774 s on 8 vCPUs (AMD EPYC).", "r²SCAN+rVV10 search for saddles and their ends in VASP, with the learned potential PET-MAD choosing the steps, 3 runs (178 atoms): 7,142 to 23,595 s each on 32 vCPUs (AMD EPYC).", "search for the lowest product with the learned potential PET-MAD and D3(BJ) (178 atoms): 726 s on 16 vCPUs (Intel Xeon).", "rev-vdW-DF2 single point in VASP, after a rough start in RPBE, 7 runs (140 to 178 atoms): 230 to 889 s each on 16 vCPUs (AMD EPYC, Intel Xeon).", "RPBE single point in VASP, after a rough start in RPBE, 7 runs (140 to 178 atoms): 179 to 665 s each on 16 vCPUs (AMD EPYC, Intel Xeon).", "HSE06-D3(BJ) single point in VASP, after a rough start in RPBE, 7 runs (140 to 178 atoms): 664 to 7,015 s each on 32 vCPUs (AMD EPYC).", "rev-vdW-DF2 single point of a molecule in VASP, after a rough start in RPBE (38 atoms): 1,872 s on 8 vCPUs (Intel Xeon).", "RPBE single point of a molecule in VASP, after a rough start in RPBE (38 atoms): 665 s on 8 vCPUs (AMD EPYC).", "HSE06-D3(BJ) single point of a molecule in VASP, after a rough start in RPBE (38 atoms): 279 s on 8 vCPUs (AMD EPYC).", "r²SCAN+rVV10 force constants by finite differences in VASP, 6 runs (140 to 178 atoms): 5,363 to 23,859 s each on 32 vCPUs (AMD EPYC, Intel Xeon).", "r²SCAN+rVV10 force constants by finite differences in VASP (38 atoms): 10,396 s on 8 vCPUs (AMD EPYC)."]}